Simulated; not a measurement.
{"formula": "ScCd2Sn", "space_group": "P4/mmm", "property": "plasma frequency and Fermi velocity", "method": {"name": "r²SCAN", "program": "The DFT code and BoltzTraP2 26.3.1", "known_error": "In our tests on 28 metals, its plasma frequencies missed the measured ones by 13% in the median and were mostly too high, most of all in the magnets Fe and FeSn, at 1.7 and 2.6 times the measured."}, "notes": ["BoltzTraP2 interpolated the bands from 224 irreducible k-points. The sums over the Fermi surface are at 300 K, without spin–orbit coupling. The plasma frequency is Drude's, unscreened. All electrons are taken to have one mean free path λ, which isn't calculated. Correlations that make electrons heavier are left out."], "values": {"plasma_frequency_eV": 5.29, "rms_fermi_velocity_1e5_m_per_s": 8.59, "resistivity_times_mean_free_path_1e-16_ohm_m2": 15.8, "lowest_plasma_frequency_eV": 4.8, "highest_plasma_frequency_eV": 5.52, "resistivity_times_mean_free_path_along_best_axis_1e-16_ohm_m2": 14.7, "resistivity_times_mean_free_path_along_worst_axis_1e-16_ohm_m2": 18.5}, "structure": {"cell": {"a": 4.318, "c": 4.661}, "sites": [["Sc", "1a", 0, 0, 0], ["Cd", "2e", 0, 0.5, 0.5], ["Sn", "1c", 0.5, 0.5, 0]], "relaxed_in": "r²SCAN", "starting_structure": "a calculated one from the Open Quantum Materials Database"}, "ground_state": {"method": "r²SCAN", "program": "dft", "energy_above_hull_meV_per_atom": 0, "magnetic_order": "none"}, "notes_on_the_results": {"notes": ["The plasma frequency is 5.52 eV in the ab plane and 4.80 along c, with a root mean square of 5.29. On their own k-mesh, these sums have 0.32 states per eV and atom at the Fermi level.", "The resistivity times λ is 14.7 × 10⁻¹⁶ Ω m² in the ab plane and 18.5 along c, with a harmonic mean of 15.8."]}, "run_times": {"this_property": ["r²SCAN single point with band energies, 3 runs (4 atoms, 490 k-points): from 12 s (bands at 224 k-points) to 32 s (bands at 320 k-points) on 4 vCPUs (Intel Xeon), summing to 57 s.", "BoltzTraP2, band interpolation and Boltzmann transport, 2 runs (4 atoms): 7 s (3 bands, 90 irreducible k-points) and 8 s (4 bands, 224 irreducible k-points) on 4 vCPUs (AMD EPYC).", "Together these used 4.8 vCPU-minutes."]}}